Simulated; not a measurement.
{"formula": "Mg5Ag", "space_group": "P4/mmm", "property": "relaxed structure and formation energy", "method": {"name": "r²SCAN", "program": "dft", "known_error": "On alloys and other crystals with few anions or none in our tests, it missed measured formation enthalpies by 0.05 eV per atom and volumes by 1.5% on average. Its competing phases and elements may have used any of our builds. Put on one zero, their energies agreed within 0.13 meV per atom in nine of ten, but about one magnetic run in fifty ended in another state."}, "notes": ["A learned potential took the relaxation's first steps, and DFT finished it. No distortion of lower symmetry was looked for, except any that an order of spins or orbitals brings, so the crystal may be unstable against one.", "The hull is built from a list of measured and predicted phases of these elements, in the same method. Most of those were relaxed by a learned potential and then loosely by DFT, which in a few left the potential's cell as it was.", "In our tests the cohesive energies of 22 transition metals missed by 0.4 eV per atom on average, and a compound carries its elements' errors in proportion.", "The states at the Fermi level are averaged over about 0.1 eV.", "A label such as Mg1 counts that element's sites, in the structure's order.", "The formation energy is relative to hcp Mg and fcc Ag."], "values": {"formation_energy_eV_per_atom": -0.058, "energy_above_hull_meV_per_atom": 33, "cohesive_energy_eV_per_atom": 1.96, "band_gap_eV": 0.0, "states_at_fermi_level_per_eV_per_atom": 0.34, "unenhanced_sommerfeld_coefficient_mJ_per_K2_per_mol_of_atoms": 0.81, "density_g_per_cm3": 3.02, "volume_Å3_per_atom": 21.01, "magnetic_order": "none", "dimensions_of_bonding": 3, "is_polar": false, "nearest_neighbours_Å": {"Mg–Ag": 2.85, "Mg–Mg": 3.1}, "neighbours": {"Mg1": "12 Mg (8 at 3.10 and 4 at 3.35 Å) [cuboctahedron]", "Mg2": "4 Ag at 2.85 Å and 9 Mg (4 at 3.12, 1 at 3.18 and 4 at 3.35 Å)", "Mg3": "12 Mg (4 at 3.10, 4 at 3.12 and 4 at 3.35 Å)", "Ag": "8 Mg at 2.85 Å and 4 Ag at 3.35 Å"}, "lowest_mixture_of_other_formulas": [{"formula": "Mg26Ag7", "space_group": "Fm-3", "share_of_atoms": 0.786, "formation_energy_eV_per_atom": -0.117, "structure_is_from": "the Materials Project"}, {"formula": "Mg", "share_of_atoms": 0.214}], "energy_above_that_mixture_meV_per_atom": 33}, "structure": {"cell": {"a": 3.346, "c": 11.26}, "sites": [["Mg", "1a", 0, 0, 0], ["Mg", "2g", 0, 0, 0.3588], ["Mg", "2h", 0.5, 0.5, 0.1781], ["Ag", "1d", 0.5, 0.5, 0.5]], "relaxed_in": "r²SCAN", "before_relaxation": {"source": "a calculated one from the Alexandria database", "space_group": "P4/mmm", "cell": {"a": 3.288, "c": 11.992}, "sites": [["Mg", "1a", 0, 0, 0], ["Mg", "2g", 0, 0, 0.3594], ["Mg", "2h", 0.5, 0.5, 0.1794], ["Ag", "1d", 0.5, 0.5, 0.5]]}}, "notes_on_the_results": {"notes": ["Another structure of this formula, one from the Materials Project in space group P-62m, lies 3 meV per atom below the crystal, which counts as a tie, and its volume is about 2% smaller.", "No moments survive from a start with parallel spins."]}, "run_times": {"relaxation_and_ground_state": ["The learned potential PET-MAD, first guess at the structure, which DFT may not use (6 atoms): 32 s on 4 vCPUs (AMD EPYC).", "r²SCAN single point, 4 runs (6 atoms): from 9 s (72 k-points, spin-polarised) to 13 s (726 k-points) on 4 vCPUs (Intel Xeon), summing to 41 s.", "r²SCAN relaxation (6 atoms, 288 k-points, 6 steps): 16 s on 4 vCPUs (Intel Xeon).", "r²SCAN relaxation (6 atoms, 726 k-points, 8 steps): 7 s on 16 vCPUs (AMD EPYC).", "r²SCAN single point with band energies (6 atoms, 392 k-points, bands at 164 k-points): 20 s on 4 vCPUs (Intel Xeon).", "Together these used 9.1 vCPU-minutes."]}}